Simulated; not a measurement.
{"formula": "BaMg2ZnSe4", "space_group": "Cmcm", "property": "band gap", "method": {"name": "HSE06, without phonons or spin–orbit coupling, but for the values that name the coupling", "program": "dft", "known_error": "In our tests on 150 semiconductors to which it gave 1 to 4 eV, HSE06 missed the measured gap by 0.3 eV on average, and was up to about 1 eV too narrow in ionic ones."}, "notes": ["In our tests on 16 gaps under 4 eV, HSE06 with the coupling was 0.2 eV narrower than measured on average, and it can be 1 eV narrower in an ionic crystal.", "Coordinates of k are in the reciprocal axes of the conventional cell."], "structure": {"cell": {"a": 4.03, "b": 13.692, "c": 13.946}, "sites": [["Ba", "4c", 0, 0.122, 0.25], ["Mg", "8f", 0, 0.3749, 0.0509], ["Zn", "4c", 0, 0.8417, 0.25], ["Se", "4a", 0, 0, 0], ["Se", "4c", 0, 0.441, 0.25], ["Se", "8f", 0, 0.2565, 0.6074]], "relaxed_in": "r²SCAN+rVV10", "starting_structure": "a calculated one from the Alexandria database"}, "values": {"band_gap_eV": 2.68, "gap_type": "indirect", "valence_top_at": "Γ", "conduction_bottom_at": "zone-boundary point k = (0, 1, 0)", "least_direct_gap_eV": 2.95, "least_direct_gap_at": "Γ", "band_gap_with_spin_orbit_eV": 2.6}, "ground_state": {"method": "r²SCAN+rVV10", "program": "dft", "energy_above_hull_meV_per_atom": 77, "band_gap_eV": 2.24, "magnetic_order": "none"}, "notes_on_the_results": {"notes": ["The gap with spin–orbit coupling is HSE06's, less the 0.08 eV that the coupling takes from the gap in r²SCAN on this structure."]}, "run_times": {"this_property": ["HSE06 single point with band energies (16 atoms, 24 k-points, bands at 3 k-points): 25 s on 16 vCPUs (AMD EPYC).", "r²SCAN single point, 2 runs (16 atoms): 12 s (24 k-points) and 27 s (96 k-points) on 4 vCPUs (AMD EPYC).", "r²SCAN single point with band energies (16 atoms, 24 k-points, bands at 60 k-points): 15 s on 16 vCPUs (AMD EPYC).", "r²SCAN single point with band energies (16 atoms, 24 k-points, bands at 20 k-points): 21 s on 4 vCPUs (AMD EPYC).", "r²SCAN+SOC single point with band energies (16 atoms, 24 k-points, with a search for the band edges over many further k-points): 20 s on 16 vCPUs (AMD EPYC).", "Together these used 20 vCPU-minutes.", "Of these, the runs added for a study of the band edges with spin–orbit coupling (methods run: r²SCAN, r²SCAN+SOC) used 13 vCPU-minutes.", "A calculation may also rest on runs that weren't added for it."]}}